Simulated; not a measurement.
{"film": "amorphous In–Ga–Zn oxide (In:Ga:Zn = 2:1:1)", "defect": "a proton", "series": "Protons in whole cells of amorphous In–Ga–Zn oxides, from film to film", "method": "Plane-wave PAW DFT in our DFT code, at the one k-point (¼, ¼, ¼) and at the film's own fixed lattice. r²SCAN found the structures, with the middle of a smooth cutoff at 330 eV in the searches and then at 540 eV. HSE06, DD-PBE0 and HISS are single points at those structures, at 510 eV. DD-PBE0 has 1/ε∞ = 0.267 of exact exchange, by the film's calculated ε∞, and HISS is a double range-separated hybrid. An even number of electrons was relaxed without spin, and then tested for a lower magnetic state in r²SCAN, but not in the hybrids. \"HSE06, relaxed\" has each structure converged again in HSE06. The search alone was at the k-point (½, ½, ½). A site is named by the metals about its O in the perfect film. The proton was relaxed from three starts on every O, and from more on the lower ones, with no anneal of the film. The hydride was relaxed in holes throughout the cell, and again about the lowest. A minimum or a hop wasn't kept if its atoms that move over 0.5 Å are 20 or more, and form a chain across the cell, and so join their own images. A glass can relax for good when it's disturbed. So at low or limiting minima the defect was undone and the film relaxed, and any gain of over 0.05 eV was added back there, and at each minimum that is nearer to that film than to the first. That test can miss a gain, so a low site may still owe some of its depth to one. It can also find a gain that a form hadn't taken, which puts that form too high. At −1, H was also searched throughout the cell as a hydroxyl beside two electrons that metals trap, mostly by drawing two metals together as the O between them made way. That search was at (¼, ¼, ¼), and passed over any form whose undoing left the glass itself lower. Each such form has its own correction for images. It had no hops, so how fast it arises is unknown. The table's energies are r²SCAN single points at 540 eV on the search's structures. An O's lowest minimum may also be one that the search for hops came upon, and the low sites were searched hardest. The cell's lowest were relaxed again at 540 eV. A linear fit of ours, of the hybrids' energies to interatomic distances, then picked any further minima of charge +1 that a hybrid might put under the lowest, and up to three of those were converged too. One was passed over if it lay in another relaxed film, or if its own or a neighbour's undoing showed a gain in r²SCAN, or by that fit one of over half its depth in a hybrid. No value is the fit's. A formation energy has the Fermi level at the same method's conduction edge, with the atoms at rest, counts O from ½O₂ and H from ½H₂, and has Kumagai and Oba's correction for a charge's images, as the mean over the cell's converged structures at that charge. The level is the Fermi level at which the lowest forms that were found at the two charges tie, wherever they lie in the cell. It's counted from that edge, so one in the gap is negative. Lengths, charges and harmonic wavenumbers are r²SCAN's. In, Ga and Zn count as bonded to O within 2.65, 2.35 and 2.5 Å, and to H within 2.45, 2.2 and 2.25. A bond to O is broken or made if it passes that by 0.15 Å on both sides.", "film's_making": "The film is modelled by 8 cubic, periodic and stoichiometric cells of 171 atoms, with no surface and no hydrogen of their own. A learned potential cooled each from a melt, at 10 K/ps from 1,900 to 700 K, at no pressure. r²SCAN relaxed the cells to zero pressure, though a cube keeps a shear stress of about 1 GPa, and aged them: it put a vacancy (neutral, and +2) or a proton at each O, or a hydride beside each metal atom, relaxed, undid that and relaxed again, and kept any form that was over 0.04 eV lower with no O–O or metal–metal bond. A wider search can still find lower ones. A sputtered or ALD film isn't made so, and its structure may differ.", "known_errors": "In six cells of different compositions, r²SCAN's search for the proton went on with more starts at every O and about 70% more hops, which lowered the lowest site in one, by 0.06 eV. An anneal by a learned potential, of 32 ps at up to 900 K, then led to a deeper site in two, by 0.12 and 0.18 eV (9 and 15% of the long-range barrier), or in all six, by up to 0.5, if changes that span the cell count. None of those cells was of lowered density. Some of a site's depth in a hybrid may be a gain of the film's that r²SCAN lacks. The remaining tests were of defects at single sites in such films. Forms in five compositions were relaxed again in cells eight times as large, in r²SCAN at the lower cutoff and with no new search. Some bare vacancies then gave their electrons to the band, and fell by 0.4 to 1.5 eV (30% of r²SCAN's gap or more), so the small cell can hold forms that a film wouldn't. They were all three neutral ones whose filled level lay within 0.3 eV of the conduction edge, three of 13 from there to 0.7, and seven of nine at +1 within 0.6, but none of 13 deeper forms. With electrons kept at the defect, 39 levels moved by 0.05 eV (root mean square; 4% of that gap), and 81 formation energies by 0.06, but 20 others, in which more than five atoms move over 0.5 Å, by 0.18 (15%). At the same structures, 16 r²SCAN levels differed in VASP by 0.04 eV, and 40 formation energies by 0.07 (root mean squares; 3 and 5% of the gap). From each method's conduction edge, 29 levels lay on average 0.57 eV higher in r²SCAN than in the RPA with G₀W₀'s edge, and 0.40 higher in HSE06 (19 and 14% of G₀W₀'s gap). DD-PBE0's and HISS's differed from the RPA's by 2 and 5% of it (root mean squares), though their gaps are 17% wider. Those tests were made before the hydroxyl was searched at −1. With about twice the starts its energy stayed within 0.05 eV at 17 of 24 sites, fell at six, by up to 0.3 eV (about 25% of r²SCAN's gap), and rose at one, by 0.4. A site then also starts from the whole cell's other minima, which lowered about one in eight, by a median of 0.3 eV and up to 1.2. Others may be missed by as much. In cells eight times as large, 20 forms with two electrons trapped beside one H were relaxed again too. Five of the nine whose filled level lay over r²SCAN's conduction edge or within 0.3 eV of it gave them to the band, but none of 11 deeper ones. With their electrons kept, their levels moved by 0.05 eV (root mean square; 3% of r²SCAN's gap). With the hydroxyl, 13 r²SCAN levels differed in VASP by 0.02 eV (2% of the gap), and 11 lay on average 0.57 eV over the RPA's, HSE06's 0.36 over, DD-PBE0's 0.04 under and HISS's 0.06 over (19, 12, 1 and 2% of G₀W₀'s gap). The correction for images puts its whole charge at the H, which by a model of two point charges lowers its level by about 0.02 eV.", "lab_check": "We found no measured thermodynamic level or formation energy of this defect in an amorphous film, so those and their trends with composition are unchecked. r²SCAN and HSE06 make H a shallow donor in crystalline ZnO, In₂O₃ and β-Ga₂O₃, as H or muonium is observed to be, while DD-PBE0 and HISS put its (+1/−1) level 0.3 eV under β-Ga₂O₃'s conduction edge. In dense amorphous InGaZnO₄ each method makes the lowest H⁺ stabler than the lowest H⁻ up to the conduction edge, in all eight cells, and in HSE06 no neutral atom was stable at any of 58 sites, as measured carriers and muons imply. A hydroxyl beside two trapped electrons, which was searched after that check, is stabler than the cell's lowest H⁺ at the edge in one of them in DD-PBE0 and HISS, and in none in r²SCAN or HSE06. With no bar set, H⁻'s filled level there (at the 50 or so sites where it stood out from the valence band) was on average 27% shallower in HSE06 than a measured state that grows with H but may be OH's, and 3 to 6% deeper in HISS and DD-PBE0. Five of hydrogen's harmonic wavenumbers in crystalline ZnO and In₂O₃ were 5.3% from measured ones in r²SCAN (root mean square, with the stretches' anharmonicity taken out), which just misses our bar of 5%. HSE06's gap of amorphous InGaZnO₄ is 21% under measured ones, and DD-PBE0's and HISS's are 8 to 9% over.", "cell": {"name": "cell 8", "atoms": "In36 Ga18 Zn18 O99", "side_Å": 12.94, "film's_density_g/cm³": 6.1, "defects_per_cm³": "5e+20"}, "table_in_r²SCAN": {"columns": "the O and its metals; and at its lowest minimum, H's distances to that O and to the next in Å, the furthest move of an atom of the film in Å, and the energy. Energies are in eV, over the table's lowest.", "rows": ["72 In2Ga 1.008 1.76 0.6 1.13", "73 In2GaZn 0.987 1.79 0.4 1.15", "74 In3Ga 0.998 1.88 0.6 2.59", "75 InGaZn 0.969 2.43 0.3 0.88", "76 In3Ga 0.990 1.75 0.4 1.53", "77 In4 1.012 1.63 0.5 1.30", "78 In2Zn 1.024 1.50 0.4 0.67", "79 InGaZn2 0.974 2.15 0.4 1.26", "80 InGaZn 1.012 1.58 1.8 0.93", "81 In4 1.020 1.55 0.4 1.25", "82 InGa2 0.980 1.91 0.8 0.89", "83 In3Zn 0.985 1.82 0.7 1.13", "84 In2Ga 0.972 2.07 1.1 0.95", "85 InGaZn 0.971 2.30 0.5 0.78", "86 In2GaZn 0.983 1.85 0.4 1.48", "87 InGa 0.983 1.88 0.7 0.30", "88 In2Zn2 0.981 2.06 0.7 1.67", "89 In2GaZn 0.999 1.75 1.1 1.15", "90 Ga2Zn2 0.970 2.58 1.0 1.30", "91 In2Ga2 1.022 1.56 1.1 1.32", "92 In3Zn 0.973 2.19 0.7 0.92", "93 In2GaZn 0.996 1.89 0.8 0.76", "94 In3Ga 1.008 1.68 1.1 1.46", "95 In2Ga 0.969 2.48 0.2 1.15", "96 InGaZn2 1.019 1.53 1.3 0.89", "97 In4 0.993 1.75 0.7 1.02", "98 In2Ga 0.969 2.65 0.4 1.09", "99 InGaZn2 1.016 1.57 0.6 1.46", "100 InGaZn 0.977 2.07 0.2 0.64", "101 In3Ga 0.977 2.07 1.1 1.37", "102 In2Zn 0.985 1.86 0.3 1.00", "104 In3Zn 0.981 1.88 0.6 1.58", "105 In4 0.979 2.00 1.1 1.08", "106 In2GaZn 0.975 2.13 1.0 1.31", "107 In3Zn 0.975 1.96 0.3 1.03", "108 In3Ga 1.053 1.39 0.5 1.09", "109 InGa2Zn 0.978 2.27 1.1 1.55", "110 In3Ga 0.979 2.16 0.8 1.45", "111 GaZn3 1.024 1.52 0.8 0.64", "112 InGa2Zn 0.997 1.59 0.8 1.48", "113 InGaZn2 1.005 1.63 0.7 0.53", "114 In3Zn 0.976 2.15 0.7 1.45", "115 In3Ga 0.978 2.31 0.3 1.70", "116 InGaZn 0.975 2.04 1.5 0.90", "117 In2GaZn 0.993 1.74 0.9 1.22", "118 In4 0.968 2.41 0.3 1.58", "119 In3Zn 0.974 2.33 0.6 0.47", "120 InGa2 0.972 2.37 0.4 0.86", "121 In2Ga 0.966 2.11 0.4 1.09", "122 In2GaZn 0.976 1.98 0.9 0.75", "123 Ga2Zn 1.022 1.53 0.3 0.81", "124 In3 0.972 2.54 0.5 1.27", "125 In2Ga 0.968 2.53 0.3 1.38", "126 InGa2 1.007 1.60 0.5 1.22", "127 In3GaZn 0.993 1.82 2.3 1.37", "128 In3Zn 0.987 1.65 1.1 0.76", "129 In3Ga 1.008 1.60 0.4 1.45", "130 In3Zn 1.010 1.61 0.6 0.74", "131 In2Zn2 0.974 2.25 0.5 0.74", "132 In3Ga 0.990 1.85 0.4 1.63", "133 In3 0.974 2.07 0.2 0.65", "134 InGa2 0.971 2.21 0.2 1.22", "135 InGaZn 1.019 1.54 0.6 0.87", "136 In2GaZn 0.973 2.29 0.5 1.64", "137 In2GaZn 0.972 2.80 0.5 1.57", "138 InGa2Zn 1.089 1.36 1.6 1.10", "139 InGa2 0.989 1.80 1.0 0.38", "140 In3Zn 1.010 1.62 0.4 1.28", "141 In2GaZn 0.979 2.04 0.9 1.06", "142 In2Zn2 1.007 1.69 1.2 1.29", "143 InGa2 0.979 2.09 0.4 1.23", "144 In2Zn2 0.982 2.05 0.7 1.88", "145 InGaZn 0.987 2.02 0.7 0.91", "147 InGa2Zn 0.979 2.13 0.6 2.29", "148 In3Zn 0.999 1.63 1.0 1.09", "149 In2GaZn 0.981 1.96 0.8 1.47", "150 In3Ga 1.039 1.43 0.5 1.06", "151 In4 1.005 1.69 0.4 1.51", "152 In3Zn 0.998 1.64 0.5 0.82", "153 InGaZn 1.026 1.53 0.3 0.65", "154 In3Ga 0.971 2.60 0.7 1.61", "155 In3Zn 0.982 1.80 1.2 0.00", "156 In3 0.968 2.32 0.2 1.55", "157 In2Zn2 1.011 1.54 0.5 1.06", "158 In2Zn2 0.978 2.12 0.5 0.70", "159 In4 0.993 1.66 1.1 1.30", "160 InGaZn2 0.997 1.84 1.0 1.52", "161 InZn3 1.052 1.44 1.0 1.34", "162 In3Zn 1.014 1.53 0.5 1.33", "163 In2GaZn 0.999 1.59 1.0 1.38", "164 InGaZn 0.992 1.75 0.9 1.05", "165 In3 0.974 2.26 0.6 0.56", "166 InGaZn 0.976 2.40 0.7 0.68", "167 InGaZn 0.965 2.55 1.1 0.93", "169 In3Ga 1.029 1.54 0.7 1.41", "170 In4 1.024 1.54 0.5 1.13"], "mean_eV": 1.15, "standard_deviation_eV": 0.4, "mean_by_metals_eV": {"InGaZn": "0.84 at 11 sites", "InGa2": "0.96 at 6 sites", "In3Zn": "0.97 at 13 sites", "In3": "1.01 at 4 sites", "In2Ga": "1.13 at 6 sites", "InGaZn2": "1.13 at 5 sites", "In2Zn2": "1.22 at 6 sites", "In2GaZn": "1.25 at 12 sites", "In4": "1.27 at 8 sites", "In3Ga": "1.53 at 12 sites", "InGa2Zn": "1.60 at 4 sites"}}, "O_on_which_no_minimum_was_kept": {"InGa2Zn": 1, "In2Ga": 1, "InGaZn2": 1}, "cell's_gap_eV": {"r²SCAN": 1.18, "HSE06": 2.25, "DD-PBE0": 3.1, "HISS": 3.16, "HSE06, relaxed": 2.33}, "lowest_at_charge_+1": [{"site": "O 155 (In3Zn)", "its_metals_in_the_perfect_film_(and_how_many_O_each_has)": "In at 2.04 Å (6 O), Zn at 2.09 Å (5 O), In at 2.23 Å (6 O), In at 2.26 Å (7 O)", "hydrogen_is": "a hydroxyl", "hydrogen": [{"nearest_O_Å": 0.982, "next_O_Å": 1.8, "between_those_O_Å": 2.75, "nearest_O's_metals": "In at 2.08 Å (6 O), In at 2.29 Å (6 O), In at 2.50 Å (7 O)", "Bader_charge_e": 0.6}], "H's_wavenumbers_cm⁻¹": [3371, 1107, 808], "film's_change": {"furthest_move": "Zn by 1.21 Å", "move_over_0.5_Å": "1 Zn and 1 Ga", "bonds_broken": "1 Ga–O and 2 Zn–O", "bonds_made": "1 Ga–O and 1 Zn–O"}, "atoms_within_3.5_Å_xyz": "H 0.00 0.00 0.00; O 0.79 0.46 0.36; O -1.62 -0.78 -0.09; Zn -0.47 -2.40 -0.28; O 1.43 -2.06 0.16; In 0.03 1.87 1.69; Ga -2.23 0.33 -1.46; O 1.42 -0.24 -2.31; In 2.62 -0.40 -0.69; O -0.98 1.39 -2.26; In 1.62 -1.14 2.09; O -0.46 -1.75 2.63; Ga 0.80 1.38 -2.81; In -2.32 -0.89 2.13; O -1.43 2.94 0.43; O 0.90 0.56 3.17; O -1.88 1.21 2.54", "formation_energy_eV": {"r²SCAN": -1.58, "HSE06": -1.46, "DD-PBE0": -1.1, "HISS": -1.18, "HSE06, relaxed": -1.42}}, {"site": "O 87 (InGa)", "its_metals_in_the_perfect_film_(and_how_many_O_each_has)": "Ga at 1.81 Å (4 O), In at 2.08 Å (6 O)", "hydrogen_is": "a hydroxyl", "hydrogen": [{"nearest_O_Å": 0.983, "next_O_Å": 1.88, "between_those_O_Å": 2.79, "nearest_O's_metals": "Ga at 1.87 Å (4 O), In at 2.17 Å (6 O)", "Bader_charge_e": 0.62}], "H's_wavenumbers_cm⁻¹": [3401, 1113, 737], "film's_change": {"furthest_move": "O by 0.66 Å", "move_over_0.5_Å": "1 O"}, "atoms_within_3.5_Å_xyz": "H 0.00 0.00 0.00; O 0.48 -0.85 -0.11; O -1.51 1.11 -0.11; Ga -0.54 -1.69 -1.44; In 1.07 -1.46 1.89; O 0.16 0.39 2.62; O -0.05 -0.53 -2.81; In -1.37 1.70 1.87; O -2.32 -1.45 -1.42; O 0.46 2.48 -1.79; Ga -1.40 2.35 -1.45; O 1.79 2.30 1.09; In 1.70 0.65 -2.62; O -0.94 -2.18 2.19; O 3.10 0.32 -0.95; In -3.38 -0.12 -0.19", "formation_energy_eV": {"r²SCAN": -1.27, "HSE06": -1.16, "DD-PBE0": -0.81, "HISS": -0.9, "HSE06, relaxed": -1.12}}], "lowest_H⁻_at_charge_−1,_from_167_starts": [{"hydrogen_is": "H on metal", "hydrogen": [{"nearest_O_Å": 2.551, "its_metals": "Zn at 1.69 Å (4 O), Zn at 1.78 Å (4 O)", "Bader_charge_e": -0.43}], "H's_wavenumbers_cm⁻¹": [1334, 1062, 655], "film's_change": {"furthest_move": "O by 0.36 Å"}, "atoms_within_3.5_Å_xyz": "H 0.00 0.00 0.00; Zn 1.09 -0.80 -1.01; Zn 0.75 1.53 0.51; O 2.55 0.17 0.03; O -0.81 2.43 -0.40; O -0.14 -0.32 -2.68; O 1.22 1.13 2.39; Zn -2.10 1.85 1.04; In -0.57 1.73 -2.37; O -2.96 0.10 0.64; O 1.51 -2.74 -1.12; Ga 2.77 0.18 1.86", "formation_energy_eV": {"r²SCAN": 0.98, "HSE06": 0.88, "DD-PBE0": 0.51, "HISS": 0.52, "HSE06, relaxed": 0.84}}, {"hydrogen_is": "H on metal", "hydrogen": [{"nearest_O_Å": 2.754, "its_metals": "Ga at 1.56 Å (3 O)", "Bader_charge_e": -0.39}], "H's_wavenumbers_cm⁻¹": [1907, 672, 535], "film's_change": {"furthest_move": "O by 1.37 Å", "move_over_0.5_Å": "1 O", "bonds_broken": "1 Ga–O", "bonds_made": "1 Zn–O"}, "atoms_within_3.5_Å_xyz": "H 0.00 0.00 0.00; Ga -1.39 -0.62 0.36; O -1.43 -2.32 -0.42; O -1.30 2.42 -0.29; O -1.76 -0.06 2.15; O -2.98 -0.01 -0.47; O 0.45 -1.44 -2.79; O 1.88 -2.61 0.17; In -2.24 1.48 -1.85; Zn -0.05 -0.72 3.23; Zn 0.29 3.37 0.14; O 1.85 -1.09 2.69", "formation_energy_eV": {"r²SCAN": 1.2, "HSE06": 1.07, "DD-PBE0": 0.68, "HISS": 0.55, "HSE06, relaxed": 0.74}, "notes": ["Converging it again in HSE06 moved an atom by 0.8 Å, to another structure, whose energy is the one given."]}], "level_(+1/−1)_with_H⁻_alone_at_−1,_from_the_conduction_edge_eV": {"r²SCAN": 1.28, "HSE06": 1.17, "DD-PBE0": 0.8, "HISS": 0.85, "HSE06, relaxed": 1.08}, "methods_agree_on_its_sign": true, "lowest_hydroxyls_beside_two_trapped_electrons_at_charge_−1,_from_393_starts": [{"hydrogen_is": "a hydroxyl", "hydrogen": [{"nearest_O_Å": 0.974, "next_O_Å": 2.27, "between_those_O_Å": 3.03, "nearest_O's_metals": "In at 2.19 Å (5 O), In at 2.28 Å (6 O), In at 2.47 Å (5 O)", "Bader_charge_e": 0.59}], "trapped_electrons": {"of_the_highest_filled_level": "In with 5 O has 21% (and gains 0.55 e), In with 5 O has 18% (and gains 0.52 e)", "closest_of_those_metals": "In–In at 2.81 Å, against 3.37 in the perfect film"}, "H's_wavenumbers_cm⁻¹": [3613, 939, 579], "film's_change": {"furthest_move": "O by 2.39 Å", "move_over_0.5_Å": "4 O, 2 Ga and 1 Zn", "bonds_broken": "3 In–O and 1 Zn–O", "bonds_made": "1 In–O, 1 Ga–O and 2 Zn–O"}, "atoms_within_3.5_Å_xyz": "H 0.00 0.00 0.00; O 0.08 0.89 -0.40; O -1.74 -1.27 0.72; O 1.10 -1.75 -1.21; In -1.54 0.77 -2.00; In 2.19 1.46 -0.63; Ga 1.79 -1.98 0.49; O 1.05 -1.36 2.11; O 2.85 -0.27 0.31; Zn 0.77 0.46 2.82; O -2.61 1.45 0.00; In -0.87 2.71 0.96; O -0.95 1.30 2.55; Ga -2.87 0.08 1.23; Zn -2.37 -2.29 -0.81; In -0.85 -2.52 2.20; O -0.04 0.02 -3.49", "formation_energy_eV": {"r²SCAN": 0.12, "HSE06": -0.12, "DD-PBE0": -0.47, "HISS": -0.28, "HSE06, relaxed": -0.17}, "notes": ["Here, in r²SCAN, the highest filled level lies over the conduction edge or within 0.3 eV of it, so in a larger cell the band may take its electrons.", "The film doesn't go back once this form is undone, but in r²SCAN stays 0.66 eV over where it began, which could hide a gain of its own."]}], "that_level_with_the_lower_of_H⁻_and_a_hydroxyl_beside_two_trapped_electrons_eV": {"r²SCAN": 0.85, "HSE06": 0.67, "DD-PBE0": 0.32, "HISS": 0.45, "HSE06, relaxed": 0.63}, "methods_agree_on_that_one's_sign": true, "note_on_it": "In r²SCAN it rests on a shallow trap, whose electrons the band may take in a larger cell.", "notes": ["The defect was undone at 34 minima of charge +1, and the film gained under 0.05 eV at each."], "run_times": ["rough r²SCAN relaxations of a search, in our DFT code, 183 runs (171 to 172 atoms): 88 to 2,449 s each on 4 vCPUs (AMD EPYC, Intel Xeon).", "r²SCAN single points at the search's sites, with the search for lower states, in our DFT code, 4 runs (172 atoms): 89 to 112 s each on one H200.", "r²SCAN relaxation and single point, in our DFT code, 4 runs (172 atoms): 19 to 24 s each on one H200.", "single points in HSE06, DD-PBE0, HISS, with the search for lower states, in our DFT code, 13 runs (171 to 172 atoms): 38 to 60 s each on one H200.", "HSE06 relaxation and single point, in our DFT code, 6 runs (171 to 172 atoms): 27 to 34 s each on one H200.", "r²SCAN relaxation and single point, in our DFT code, 4 runs (171 to 172 atoms): 230 to 571 s each on 8 vCPUs (AMD EPYC, Intel Xeon).", "rough r²SCAN relaxations of a search, in our DFT code (171 atoms): 51 s on 8 vCPUs (AMD EPYC).", "single points in r²SCAN, HSE06, DD-PBE0, HISS, with the search for lower states, in our DFT code (171 atoms): 142 s on one H100.", "single points in HSE06, with the search for lower states, in our DFT code (171 atoms): 44 s on one H200.", "r²SCAN relaxation and single point, in our DFT code (172 atoms): 15 s on one H100.", "single points in HSE06, DD-PBE0, HISS, with the search for lower states, in our DFT code, 6 runs (172 atoms): 46 to 56 s each on one H100.", "the whole cell's rough r²SCAN force constants, by finite differences, in our DFT code, 10 runs (172 atoms): 121 to 180 s each on one H200.", "r²SCAN saddle search and single point, in our DFT code, 8 runs (172 atoms): 14 to 25 s each on one H200.", "HSE06 saddle search and single point, in our DFT code, 8 runs (172 atoms): 27 to 43 s each on one H200.", "the molecule H₂ in each method, in our DFT code (2 atoms): 179 s on 8 vCPUs (AMD EPYC).", "r²SCAN saddle search and single point, in our DFT code, 3 runs (172 atoms): 239 to 430 s each on 8 vCPUs (AMD EPYC, Intel Xeon).", "HSE06 saddle search and single point, in our DFT code, 3 runs (172 atoms): 32 to 35 s each on one H100.", "the whole cell's rough r²SCAN force constants, by finite differences, in our DFT code, 3 runs (172 atoms): 136 to 159 s each on one H100.", "HSE06 relaxation and single point, in our DFT code, 2 runs (172 atoms): 29 to 37 s each on one H100.", "r²SCAN force constants by finite differences, in our DFT code, 4 runs (172 atoms): 15 to 20 s each on one H200.", "r²SCAN force constants by finite differences, in our DFT code (172 atoms): 777 s on 8 vCPUs (Intel Xeon)."]}